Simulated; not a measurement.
{"formula": "Rb2BaTa2O7", "space_group": "I4/mmm", "property": "band gap under pressure", "method": {"name": "r²SCAN, from cells of slightly less and more volume with the shape and atoms relaxed, at 0 K", "program": "dft", "known_error": "In our tests of r²SCAN on nine mostly stiff crystals without moments, the gap's dE/d ln V was on average 1.0 eV from the measured one and its dE/dP 7 meV per GPa, though a soft crystal's error per GPa can be many times that."}, "notes": ["The slopes leave out spin–orbit coupling, which can change them.", "The remaining notes are on the crystal's structure and ground state.", "The gap in r²SCAN is typically 20 to 30% too narrow, by our tests."], "caution": "Some of these results are doubtful; see the notes after them.", "structure": {"cell": {"a": 4.031, "c": 22.737}, "sites": [["Rb", "4e", 0, 0, 0.1931], ["Ba", "2a", 0, 0, 0], ["Ta", "4e", 0, 0, 0.405], ["O", "2b", 0, 0, 0.5], ["O", "4e", 0, 0, 0.3239], ["O", "8g", 0, 0.5, 0.0881]], "relaxed_in": "r²SCAN", "starting_structure": "a calculated one, made by putting other elements into a structure from the Materials Project or the Crystallography Open Database and relaxing it with the learned potential PET-OMat"}, "values": {"gap_slope_with_pressure_meV_per_GPa": 10.4, "gap_slope_with_log_volume_eV": -0.9, "least_direct_gap_slope_with_log_volume_eV": -0.59, "hydrostatic_bulk_modulus_GPa": 87.2}, "ground_state": {"method": "r²SCAN", "program": "dft", "energy_above_hull_meV_per_atom": 0, "band_gap_eV": 2.6, "band_gap_with_spin_orbit_eV": 2.58, "magnetic_order": "none"}, "notes_on_the_results": {"notes": ["With 2% less and more volume (steps of 0.02 in ln V), and the shape and atoms relaxed, the pressure changes by +1.98 and −1.51 GPa, which is a bulk modulus of 87.2 GPa. Each 1% of volume changes a by 0.18% and c by 0.64%.", "The r²SCAN gap changes by +19 meV when squeezed and by −17 meV when stretched, so dE/d ln V is −0.90 eV and dE/dP is 10.4 meV per GPa.", "The least direct gap changes by +13 meV when squeezed and by −10 meV when stretched, so its dE/d ln V is −0.59 eV and its dE/dP is 6.8 meV per GPa.", "A slope of under 1 eV in the volume is within the method's error, so even its sign is unsure."]}, "run_times": {"this_property": ["r²SCAN relaxation in a fixed cell, 7 runs (12 atoms, 243 k-points): from 8 s (1 step) to 20 s (6 steps) on 16 vCPUs (Intel Xeon), summing to 81 s.", "r²SCAN single point with band energies, 3 runs (12 atoms, 49 k-points, bands at 27 k-points): 13 s each on 4 vCPUs (Intel Xeon), summing to 39 s.", "Together these used 24 vCPU-minutes."]}}